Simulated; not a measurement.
{"formula": "Mn2Pd5Pt2", "space_group": "P-1", "property": "Bader charges", "method": {"name": "r²SCAN, with Bader's analysis of the density", "program": "our DFT code", "known_error": "In our tests on over 100 crystals, our DFT code's and VASP's mean charges of an element differed by 0.01 e in the median, and by about 0.3 e at most, in perchlorates, where our DFT code's match a calculation with all the electrons."}, "notes": ["Sites are numbered by element in the order of the structure's list, and are given only where an element's atoms differ by 0.05 e or more.", "A Bader charge is not an oxidation state: in a salt it's usually smaller, and in an alloy it also counts how the atoms share the space.", "Our own script averages the atoms' charges, and gives any maximum of the density on a bond between two like atoms of a non-metal or metalloid to those atoms.", "Electrons between the atoms, as in an electride, count as an atom's unless the density has a maximum there.", "The values leave out spin–orbit coupling.", "The remaining notes are on the crystal's structure and ground state.", "r²SCAN can give a metal moments that are too large, or that the real one lacks, and can choose the wrong order."], "structure": {"cell": {"a": 4.771, "b": 4.823, "c": 6.137, "alpha": 83.43, "beta": 75.33, "gamma": 80.13}, "sites": [["Mn", "2i", 0.1238, 0.215, 0.5588], ["Pd", "1a", 0, 0, 0], ["Pd", "2i", 0.2228, 0.4489, 0.1154], ["Pd", "2i", 0.4392, 0.8942, 0.2265], ["Pt", "2i", 0.3202, 0.6658, 0.6615]], "relaxed_in": "r²SCAN", "starting_structure": "a calculated one from the Alexandria database"}, "values": {"mean_charges_e": {"Mn": 0.97, "Pd": -0.15, "Pt": -0.61}, "charges_of_unlike_sites_e": {"Pd1": -0.13, "Pd2": -0.12, "Pd3": -0.19}, "mean_basin_volumes_Å3": {"Mn": 10.5, "Pd": 15.4, "Pt": 18.2}}, "ground_state": {"method": "r²SCAN", "program": "our DFT code", "energy_above_hull_meV_per_atom": 30, "magnetic_order": "antiferromagnetic"}, "run_times": {"this_property": ["Our DFT code, r²SCAN single point with Bader charges (18 atoms, 336 k-points, spin-polarised): 1.7 min on 16 vCPUs (AMD EPYC)."]}}